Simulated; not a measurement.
{"material": "amorphous Si₉₃B₇ oxynitride with 23% N", "family": "silicate glasses and oxynitrides", "design": {"base": "Si", "second": "B", "second_percent": 7, "third": null, "third_percent": 0, "fourth": null, "fourth_percent": 0, "nitrogen": 23}, "nominal_atomic_percent": {"B": 2.53, "N": 14.67, "O": 49.12, "Si": 33.67}, "method": "One cell of this glass, which learned potentials quenched from the melt and DFT then relaxed. One cell's values scatter about the glass's. Springs kept the hot anions from pairing. So fast a quench leaves more disorder than a real glass has, and the composition may really crystallise or unmix. VASP then calculated the cells in r²SCAN+rVV10 at one k-point, without spin. A cell counts as relaxed if no force is over 0.15 eV/Å. A learned potential proposes how the ions follow a strain or a field, and directions in which it slides are pinned. That can leave one cell's modulus a fifth too high. The moduli are Voigt's averages, an upper bound. Neighbours are counted within 1.32 times the cation's usual distance to its three nearest anions, and their means are over the cations. The mean bond length averages each kind of bond's median. The formation energy is from the elements' crystals and molecules, whose runs had their own cutoff and k-meshes, with no correction. The electrons' responses are plain r²SCAN's. The spectrum is of independent electrons on a finer mesh, with the empty bands raised by HSE06's shift. Tauc's line is fitted where α is 30,000 to 200,000 per cm, and no gap is given where it ends well below the cells' lowest transitions. The index is at 633 nm, from ε∞ in a finite field, with that spectrum's dispersion.", "check_against_measurements": {"summary": "Against measurements on dense films and bulk glasses of oxides and oxynitrides, this method's mean error, and its root-mean-square error in a change, were: density 1% low and 5% (45 cases); Young's modulus 18% low and 21% (29 cases); index 1% high and 3% (34 cases); dielectric constant κ 3% low and 37% (76 cases); Tauc gap 13% low and 23% (31 cases, and 1 with no value). Over amorphous materials of all sorts, they were 1% high and 2% for 50 bond lengths, and 1% high and 13% for 53 coordination numbers. No formation energy or thermal conductivity was compared.", "properties": {"density": {"bar": "met", "least_change_taken_as_resolved": "12%"}, "Young's modulus": {"bar": "missed, with an error in a change of 21% (23% among films), against a bar of 11% and 64% for predicting no change", "least_change_taken_as_resolved": "26%"}, "refractive index": {"bar": "missed, with an error in a change of 4.1% among films, against a bar of 3.5% and 19% for predicting no change", "least_change_taken_as_resolved": "7%"}, "dielectric constant κ": {"bar": "missed, with an error in a change of 37% (45% among films), against a bar of 15% and 90% for predicting no change", "least_change_taken_as_resolved": "45%"}, "Tauc gap": {"bar": "missed, with an error in a change of 23%, against a bar of 9% and 39% for predicting no change", "least_change_taken_as_resolved": "26%"}, "mean bond length": {"bar": "missed, with an error in a change of 2.7% among films, against a bar of 2% and 22% for predicting no change", "least_change_taken_as_resolved": "4%"}, "mean coordination number": {"bar": "missed, with an error in a change of 13% (15% among films), against a bar of 10% and 69% for predicting no change", "least_change_taken_as_resolved": "17%"}}}, "caution": "Some of these results are doubtful; see the notes after them.", "atoms_in_the_cell": {"B": 3, "N": 15, "O": 48, "Si": 33}, "density_g_per_cm3": 2.328, "youngs_modulus_gpa": 79.828, "mean_coordination": 3.917, "mean_bond_length_angstrom": 1.648, "formation_energy_ev_per_atom": -2.357, "bulk_modulus_gpa": 49.962, "shear_modulus_gpa": 32.353, "failures": [], "structure_from_the_learned_potential": {"cubic_cell_side_angstrom": 11.139, "positions_angstrom": {"B": [[7.195, 10.855, 10.08], [10.774, 8.043, 5.857], [6.313, 4.246, 10.902]], "N": [[1.008, 3.298, 0.357], [0.846, 2.941, 3.366], [2.232, 7.429, 9.852], [6.159, 0.279, 9.204], [7.438, 4.951, 10.267], [11.06, 4.538, 5.723], [5.602, 8.868, 7.733], [2.911, 0.989, 2.849], [9.866, 1.748, 1.383], [9.501, 2.193, 6.459], [4.889, 7.065, 5.515], [4.109, 6.373, 8.284], [7.803, 0.792, 10.837], [4.229, 9.16, 9.757], [10.047, 3.916, 10.349]], "O": [[3.345, 10.869, 5.221], [2.92, 7.286, 3.534], [7.886, 2.661, 8.986], [5.486, 7.565, 2.952], [1.864, 4.874, 9.687], [5.382, 0.838, 4.056], [3.556, 3.177, 1.92], [9.864, 1.148, 3.971], [10.476, 7.461, 7.071], [10.719, 8.389, 9.559], [3.316, 3.158, 4.492], [8.904, 9.351, 7.714], [7.489, 2.13, 4.657], [9.97, 9.002, 5.331], [4.554, 5.232, 3.288], [4.886, 4.413, 6.356], [2.745, 1.114, 0.166], [8.122, 7.477, 0.448], [2.333, 5.591, 5.246], [2.393, 2.259, 9.1], [6.058, 3.123, 2.795], [7.501, 9.543, 10.212], [9.745, 3.8, 3.338], [6.374, 9.318, 1.373], [8.304, 11.027, 5.678], [3.879, 8.248, 0.998], [7.558, 0.878, 2.436], [4.286, 9.824, 2.999], [0.201, 1.314, 10.264], [0.249, 3.266, 7.941], [1.452, 8.978, 0.277], [4.269, 1.876, 6.557], [1.769, 1.16, 6.797], [1.465, 6.075, 7.592], [2.418, 3.686, 6.859], [9.204, 4.593, 7.886], [7.392, 8.598, 5.624], [5.57, 4.788, 0.818], [5.211, 0.934, 1.222], [8.873, 10.092, 1.252], [3.745, 10.919, 7.873], [8.6, 7.034, 9.034], [0.757, 7.704, 5.139], [6.494, 6.494, 7.209], [5.909, 2.978, 10.522], [0.596, 5.761, 3.368], [6.061, 7.179, 10.015], [0.176, 6.283, 11.112]], "Si": [[10.599, 2.5, 0.032], [2.477, 2.578, 3.236], [6.819, 1.799, 9.849], [7.773, 9.06, 0.62], [4.994, 10.252, 8.643], [8.814, 1.388, 5.255], [8.641, 9.55, 6.105], [1.381, 5.019, 6.414], [11.132, 4.364, 3.987], [3.762, 1.384, 1.378], [4.985, 4.132, 2.192], [4.013, 0.047, 3.767], [8.548, 0.583, 1.216], [4.999, 7.789, 8.971], [1.584, 2.448, 7.743], [0.709, 7.758, 10.538], [6.581, 1.706, 3.401], [10.087, 3.593, 6.907], [2.496, 6.142, 8.852], [10.358, 2.282, 2.958], [9.658, 8.059, 8.369], [4.458, 6.762, 3.882], [7.576, 6.674, 10.245], [3.004, 8.614, 10.828], [6.171, 7.943, 6.409], [0.503, 4.725, 10.632], [5.014, 8.787, 2.015], [8.642, 4.065, 9.327], [1.617, 6.69, 4.246], [4.989, 5.942, 6.845], [1.676, 2.008, 10.533], [3.838, 3.29, 5.982], [3.285, 0.563, 6.583]]}}, "structure_relaxed_by_dft": {"cubic_cell_side_angstrom": 11.138, "positions_angstrom": {"B": [[7.211, 10.847, 10.072], [10.77, 8.039, 5.858], [6.305, 4.247, 10.892]], "N": [[1.002, 3.3, 0.358], [0.842, 2.934, 3.357], [2.231, 7.43, 9.849], [6.17, 0.276, 9.198], [7.434, 4.95, 10.27], [11.06, 4.538, 5.716], [5.616, 8.868, 7.733], [2.925, 0.985, 2.85], [9.857, 1.754, 1.383], [9.52, 2.183, 6.468], [4.911, 7.057, 5.507], [4.111, 6.369, 8.281], [7.8, 0.792, 10.842], [4.226, 9.156, 9.746], [10.049, 3.922, 10.338]], "O": [[3.352, 10.859, 5.232], [2.926, 7.289, 3.54], [7.895, 2.658, 8.991], [5.495, 7.552, 2.936], [1.872, 4.873, 9.699], [5.38, 0.839, 4.062], [3.548, 3.174, 1.912], [9.85, 1.152, 3.974], [10.467, 7.455, 7.074], [10.718, 8.399, 9.549], [3.306, 3.155, 4.49], [8.882, 9.34, 7.706], [7.488, 2.146, 4.673], [9.971, 9.006, 5.333], [4.532, 5.229, 3.284], [4.891, 4.41, 6.356], [2.737, 1.105, 0.171], [8.121, 7.475, 0.459], [2.343, 5.588, 5.257], [2.397, 2.268, 9.105], [6.043, 3.124, 2.803], [7.527, 9.538, 10.205], [9.741, 3.803, 3.338], [6.37, 9.323, 1.356], [8.293, 11.033, 5.678], [3.874, 8.254, 0.999], [7.55, 0.889, 2.443], [4.304, 9.815, 3.011], [0.201, 1.314, 10.26], [0.257, 3.288, 7.936], [1.45, 8.994, 0.264], [4.263, 1.878, 6.556], [1.766, 1.163, 6.803], [1.46, 6.067, 7.604], [2.422, 3.688, 6.863], [9.195, 4.594, 7.877], [7.387, 8.602, 5.602], [5.561, 4.782, 0.814], [5.214, 0.927, 1.197], [8.871, 10.094, 1.261], [3.744, 10.917, 7.88], [8.606, 7.023, 9.047], [0.756, 7.691, 5.146], [6.499, 6.498, 7.22], [5.894, 2.98, 10.499], [0.616, 5.75, 3.365], [6.059, 7.178, 10.02], [0.174, 6.292, 11.102]], "Si": [[10.589, 2.502, 0.028], [2.474, 2.57, 3.231], [6.817, 1.795, 9.851], [7.777, 9.06, 0.622], [5.001, 10.246, 8.64], [8.812, 1.394, 5.267], [8.633, 9.553, 6.095], [1.375, 5.023, 6.419], [11.134, 4.362, 3.984], [3.764, 1.374, 1.375], [4.975, 4.133, 2.188], [4.012, 0.038, 3.773], [8.541, 0.587, 1.224], [5.005, 7.784, 8.964], [1.583, 2.456, 7.749], [0.707, 7.769, 10.531], [6.58, 1.715, 3.417], [10.087, 3.597, 6.904], [2.502, 6.138, 8.858], [10.351, 2.282, 2.957], [9.647, 8.056, 8.367], [4.466, 6.761, 3.879], [7.574, 6.67, 10.255], [3.006, 8.615, 10.821], [6.176, 7.944, 6.404], [0.502, 4.727, 10.634], [5.019, 8.783, 2.012], [8.64, 4.069, 9.326], [1.625, 6.687, 4.251], [4.995, 5.941, 6.844], [1.677, 2.012, 10.54], [3.836, 3.293, 5.976], [3.283, 0.561, 6.59]]}}, "notes_on_the_results": {"known_limit": "Over the 6 cells of amorphous Si₉₃B₇ oxynitride with 23% N, 4 of the 15 B atoms have only two neighbours. The learned potential's fast quench often leaves such atoms, so boron's coordination here, and the properties that depend on it, needn't be a real glass's."}, "run_times": ["melt and quench on the learned potential PET-MAD-S 1.6 (with VASP's single points, to correct its pressure), 6 runs (97 to 102 atoms): 3,962 to 10,082 s each on 4 vCPUs (AMD EPYC, Intel Xeon).", "r²SCAN+rVV10 relaxation in VASP, 6 runs (97 to 102 atoms): 187 to 531 s each on 16 vCPUs (AMD EPYC, Intel Xeon).", "r²SCAN response to a field in VASP, 4 runs (97 to 102 atoms): 706 to 1,552 s each on 16 vCPUs (AMD EPYC, Intel Xeon).", "r²SCAN+rVV10 force constants in VASP, 4 runs (97 to 102 atoms): 373 to 875 s each on 16 vCPUs (AMD EPYC, Intel Xeon).", "r²SCAN+rVV10 elastic constants in VASP, 6 runs (97 to 102 atoms): 629 to 1,035 s each on 16 vCPUs (AMD EPYC, Intel Xeon).", "HSE06 levels in VASP, 4 runs (97 to 102 atoms): 156 to 206 s each on 16 vCPUs (AMD EPYC, Intel Xeon).", "r²SCAN optical spectrum in VASP, 4 runs (97 to 102 atoms): 303 to 584 s each on 16 vCPUs (AMD EPYC, Intel Xeon).", "r²SCAN response to a field in VASP (again, by damped steps, as the Born charges had missed their sum rule) (97 atoms): 2,563 s on 16 vCPUs (Intel Xeon)."]}